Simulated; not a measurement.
{"formula": "Nb3Ge", "space_group": "Pm-3n", "property": "a calculation that gave no result", "of": {"calculation": "the spins' linear response", "settings": {"transition": "Curie", "functional": "r2SCAN"}}, "method": {"name": "the spins' linear response, for the crystal as relaxed in r²SCAN", "program": "dft"}, "notes": ["The remaining notes are on the crystal's structure and ground state.", "A real form can lie above another if it is made at high pressure or temperature. DFT can also misrank two forms, as r²SCAN puts rutile above anatase, and hcp Co above bcc."], "caution": "The crystal's structure or ground state is in some doubt; see the notes after the results.", "structure": {"cell": {"a": 5.147}, "sites": [["Nb", "6c", 0.25, 0, 0.5], ["Ge", "2a", 0, 0, 0]], "relaxed_in": "r²SCAN", "starting_structure": "a calculated one from the Materials Project"}, "ground_state": {"method": "r²SCAN", "program": "dft", "energy_above_hull_meV_per_atom": 50, "magnetic_order": "ferromagnetic", "kind_of_order_is_decided_in_this_method": false}, "notes_on_the_results": {"notes": ["The calculation in r²SCAN gave no ordering temperature. In this calculation the moments die, so there is nothing to couple.", "The remaining notes are on the crystal's structure and ground state.", "Another structure of this formula, one from the Materials Project in space group P4_2/n, lies 42 meV per atom below the crystal.", "The magnetic order is undecided, since the lowest states are too close to rank with confidence. DFT often gives a metal weak moments that the real one lacks, so this one's may not be real."]}, "run_times": {"this_calculation": ["r²SCAN single point (8 atoms, 108 k-points, spin-polarised, light settings): 6 s on 4 vCPUs (AMD EPYC)."]}}